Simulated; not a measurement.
{"series": "AlN with 8 X on cation sites, in a cell of 48 formula units, as a film at +2% strain", "what_changes": "the element X", "about": "These values are gathered from the members' own records, and the series may have further members that aren't given here. A pair of members is compared in the methods that have both. The methods disagree on it if two put it in opposite orders, each by more than any stated margin, and it's otherwise too close to tell if one is within that margin. Signs are counted likewise. A percentage is null where the mean size is within the margin. Agreement between methods doesn't show that they're right.", "quantities": [{"quantity": "the wurtzite phase's gap, in eV", "methods_and_checks": ["DFT, from structures that the learned potential PET-MAD proposed. Each semilocal functional has its own relaxations, and any other method is a single point on those of r²SCAN+rVV10. A film is a bulk cell, strained from its own composition's stress-free wurtzite phase. The gap counts a defect's level. The nearest checks against measurements follow. The HSE06 gap, against AlScN, AlBN, AlYN and ZnMgO films: 12% off on 13 values (mark 10%); the changes are 39% off; 7 of 8 go the right way. This missed our marks."], "members": [{"member": "Sc", "r²SCAN+rVV10": 3.85, "r²SCAN": 3.88, "PBEsol": 3.33, "LDA": 3.3, "HSE06": 4.76}, {"member": "B", "r²SCAN+rVV10": 4.64, "r²SCAN": 4.66, "PBEsol": 3.89, "LDA": 4.14, "HSE06": 5.42}, {"member": "Y", "r²SCAN+rVV10": 3.73, "r²SCAN": 3.75, "PBEsol": 3.1, "LDA": 3.28, "HSE06": 4.45}, {"member": "Gd", "r²SCAN+rVV10": 3.58, "r²SCAN": 3.6, "PBEsol": 2.98, "LDA": 3.11, "HSE06": 4.31}, {"member": "La", "r²SCAN+rVV10": 2.78, "r²SCAN": 2.81, "PBEsol": 2.24, "LDA": 2.34, "HSE06": 3.58}, {"member": "Lu", "r²SCAN+rVV10": 3.84, "r²SCAN": 3.86, "PBEsol": 3.18, "LDA": 3.42, "HSE06": 4.57}, {"member": "In", "r²SCAN+rVV10": 3.14, "r²SCAN": 3.15, "PBEsol": 2.57, "LDA": 2.78, "HSE06": 3.91}], "agreement": {"margin": 0.03, "all methods": {"on_each_member's_sign": {"agree": 7, "disagree": 0}, "on_each_pair's_order": {"agree": 19, "disagree": 1, "too_close_to_tell": 1}}, "r²SCAN against r²SCAN+rVV10": {"on_each_member's_sign": {"agree": 7, "disagree": 0}, "on_each_pair's_order": {"agree": 20, "disagree": 0, "too_close_to_tell": 1}, "mean_difference": 0.0214, "mean_absolute_difference_as_percent_of_the_mean_size": 0.6, "mean_absolute_difference_in_changes_between_members_as_percent_of_their_mean_size": 1.1}, "PBEsol against r²SCAN+rVV10": {"on_each_member's_sign": {"agree": 7, "disagree": 0}, "on_each_pair's_order": {"agree": 20, "disagree": 0, "too_close_to_tell": 1}, "mean_difference": -0.61, "mean_absolute_difference_as_percent_of_the_mean_size": 16.7, "mean_absolute_difference_in_changes_between_members_as_percent_of_their_mean_size": 13.6}, "LDA against r²SCAN+rVV10": {"on_each_member's_sign": {"agree": 7, "disagree": 0}, "on_each_pair's_order": {"agree": 19, "disagree": 0, "too_close_to_tell": 2}, "mean_difference": -0.456, "mean_absolute_difference_as_percent_of_the_mean_size": 12.5, "mean_absolute_difference_in_changes_between_members_as_percent_of_their_mean_size": 10.5}, "HSE06 against r²SCAN+rVV10": {"on_each_member's_sign": {"agree": 7, "disagree": 0}, "on_each_pair's_order": {"agree": 20, "disagree": 0, "too_close_to_tell": 1}, "mean_difference": 0.777, "mean_absolute_difference_as_percent_of_the_mean_size": 21.3, "mean_absolute_difference_in_changes_between_members_as_percent_of_their_mean_size": 10.5}}}, {"quantity": "the barrier to uniform reversal by the layered hexagonal structure, in meV per formula unit", "methods_and_checks": ["DFT, from structures that the learned potential PET-MAD proposed. Each semilocal functional has its own relaxations, and any other method is a single point on those of r²SCAN+rVV10. A film is a bulk cell, strained from its own composition's stress-free wurtzite phase. A barrier is its top over the starting state, so it leaves out the larger climb from any lower structure on the way. Barriers have no measured values. The nearest checks against measurements follow, for r²SCAN+rVV10. The steepest slope of a uniform reversal's energy against its polarisation, in stress-free cells, against alloy films' coercive fields: 4.0 times as large on 9 values (mark 50%). This missed our marks. In clamped AlScN it's 6 times. Films switch by nuclei and moving walls. That slope's relative changes, against those of coercive fields: the changes are 39% off; 12 of 14 go the right way. This met our marks."], "members": [{"member": "Sc", "r²SCAN+rVV10": 194.4, "r²SCAN": 203.3, "PBEsol": 157.7, "LDA": 153.2, "HSE06": 193.2}, {"member": "B", "r²SCAN+rVV10": 290.8, "r²SCAN": 290.4, "PBEsol": 275.4, "LDA": 284.9, "HSE06": 289.4}, {"member": "Y", "r²SCAN+rVV10": 277.3, "r²SCAN": 283.3, "PBEsol": 235.0, "LDA": 238.9, "HSE06": 270.9}, {"member": "Gd", "r²SCAN+rVV10": 311.0, "r²SCAN": 315.3, "PBEsol": 268.0, "LDA": 274.4, "HSE06": 308.8}, {"member": "La", "r²SCAN+rVV10": 350.7, "r²SCAN": 348.2, "PBEsol": 315.6, "LDA": 327.1, "HSE06": 343.9}, {"member": "Lu", "r²SCAN+rVV10": 250.1, "r²SCAN": 257.9, "PBEsol": 212.2, "LDA": 212.2, "HSE06": 258.6}, {"member": "In", "r²SCAN+rVV10": 367.4, "r²SCAN": 372.6, "PBEsol": 336.0, "LDA": 344.8, "HSE06": 365.2}], "agreement": {"margin": 2.0, "all methods": {"on_each_member's_sign": {"agree": 7, "disagree": 0}, "on_each_pair's_order": {"agree": 20, "disagree": 1}}, "r²SCAN against r²SCAN+rVV10": {"on_each_member's_sign": {"agree": 7, "disagree": 0}, "on_each_pair's_order": {"agree": 21, "disagree": 0}, "mean_difference": 4.19, "mean_absolute_difference_as_percent_of_the_mean_size": 1.7, "mean_absolute_difference_in_changes_between_members_as_percent_of_their_mean_size": 6.9}, "PBEsol against r²SCAN+rVV10": {"on_each_member's_sign": {"agree": 7, "disagree": 0}, "on_each_pair's_order": {"agree": 20, "disagree": 1}, "mean_difference": -34.5, "mean_absolute_difference_as_percent_of_the_mean_size": 11.8, "mean_absolute_difference_in_changes_between_members_as_percent_of_their_mean_size": 14.2}, "LDA against r²SCAN+rVV10": {"on_each_member's_sign": {"agree": 7, "disagree": 0}, "on_each_pair's_order": {"agree": 20, "disagree": 1}, "mean_difference": -29.5, "mean_absolute_difference_as_percent_of_the_mean_size": 10.1, "mean_absolute_difference_in_changes_between_members_as_percent_of_their_mean_size": 20.1}, "HSE06 against r²SCAN+rVV10": {"on_each_member's_sign": {"agree": 7, "disagree": 0}, "on_each_pair's_order": {"agree": 21, "disagree": 0}, "mean_difference": -1.67, "mean_absolute_difference_as_percent_of_the_mean_size": 1.4, "mean_absolute_difference_in_changes_between_members_as_percent_of_their_mean_size": 7.6}}}, {"quantity": "the barrier on the lowest free path found, in meV per formula unit", "methods_and_checks": ["DFT, from structures that the learned potential PET-MAD proposed. Each semilocal functional has its own relaxations, and any other method is a single point on those of r²SCAN+rVV10. A film is a bulk cell, strained from its own composition's stress-free wurtzite phase. A barrier is its top over the starting state, so it leaves out the larger climb from any lower structure on the way. On a free path the rows of atoms needn't reverse in step, so its barrier depends on the cell's size. The main method is r²SCAN+rVV10. The other methods have only the saddle that is highest in the main one. Barriers have no measured values. The nearest checks against measurements follow, for r²SCAN+rVV10. The steepest slope of a uniform reversal's energy against its polarisation, in stress-free cells, against alloy films' coercive fields: 4.0 times as large on 9 values (mark 50%). This missed our marks. In clamped AlScN it's 6 times. Films switch by nuclei and moving walls. That slope's relative changes, against those of coercive fields: the changes are 39% off; 12 of 14 go the right way. This met our marks."], "members": [{"member": "Sc", "r²SCAN+rVV10": 67.6, "r²SCAN": 65.8, "PBEsol": 64.0, "LDA": 65.7, "HSE06": 65.5}, {"member": "B", "r²SCAN+rVV10": 75.6, "r²SCAN": 72.6, "PBEsol": 72.8, "LDA": 76.1, "HSE06": 72.1}, {"member": "Y", "r²SCAN+rVV10": 59.0, "r²SCAN": 56.7, "PBEsol": 56.2, "LDA": 58.4, "HSE06": 56.5}, {"member": "Gd", "r²SCAN+rVV10": 59.6, "r²SCAN": 57.0, "PBEsol": 56.9, "LDA": 59.2, "HSE06": 56.6}, {"member": "La", "r²SCAN+rVV10": 34.8, "r²SCAN": 32.8, "PBEsol": 34.3, "LDA": 36.4, "HSE06": 32.7}, {"member": "Lu", "r²SCAN+rVV10": 67.0, "r²SCAN": 64.6, "PBEsol": 64.4, "LDA": 66.9, "HSE06": 63.8}, {"member": "In", "r²SCAN+rVV10": 84.6, "r²SCAN": 81.5, "PBEsol": 81.7, "LDA": 85.3, "HSE06": 81.9}], "agreement": {"margin": 2.0, "all methods": {"on_each_member's_sign": {"agree": 7, "disagree": 0}, "on_each_pair's_order": {"agree": 19, "disagree": 0, "too_close_to_tell": 2}}, "r²SCAN against r²SCAN+rVV10": {"on_each_member's_sign": {"agree": 7, "disagree": 0}, "on_each_pair's_order": {"agree": 19, "disagree": 0, "too_close_to_tell": 2}, "mean_difference": -2.46, "mean_absolute_difference_as_percent_of_the_mean_size": 3.8, "mean_absolute_difference_in_changes_between_members_as_percent_of_their_mean_size": 3.3}, "PBEsol against r²SCAN+rVV10": {"on_each_member's_sign": {"agree": 7, "disagree": 0}, "on_each_pair's_order": {"agree": 19, "disagree": 0, "too_close_to_tell": 2}, "mean_difference": -2.56, "mean_absolute_difference_as_percent_of_the_mean_size": 4.0, "mean_absolute_difference_in_changes_between_members_as_percent_of_their_mean_size": 5.2}, "LDA against r²SCAN+rVV10": {"on_each_member's_sign": {"agree": 7, "disagree": 0}, "on_each_pair's_order": {"agree": 19, "disagree": 0, "too_close_to_tell": 2}, "mean_difference": -0.0286, "mean_absolute_difference_as_percent_of_the_mean_size": 1.3, "mean_absolute_difference_in_changes_between_members_as_percent_of_their_mean_size": 7.3}, "HSE06 against r²SCAN+rVV10": {"on_each_member's_sign": {"agree": 7, "disagree": 0}, "on_each_pair's_order": {"agree": 19, "disagree": 0, "too_close_to_tell": 2}, "mean_difference": -2.73, "mean_absolute_difference_as_percent_of_the_mean_size": 4.3, "mean_absolute_difference_in_changes_between_members_as_percent_of_their_mean_size": 3.6}}}, {"quantity": "the polarisation that reverses by the layered hexagonal structure, in μC/cm²", "methods_and_checks": ["DFT, from structures that the learned potential PET-MAD proposed. Each semilocal functional has its own relaxations, and any other method is a single point on those of r²SCAN+rVV10. A film is a bulk cell, strained from its own composition's stress-free wurtzite phase. The nearest checks against measurements follow, for r²SCAN+rVV10. The polarisation, against the remanent one of AlScN, AlBN, AlYN, AlGdN, GaScN and ZnMgO films: 7% off on 15 values (mark 10%); the changes are 37% off; 6 of 6 go the right way. This met our marks."], "members": [{"member": "Sc", "r²SCAN+rVV10": 111.9, "r²SCAN": 112.4, "PBEsol": 110.0, "LDA": 111.0}, {"member": "B", "r²SCAN+rVV10": 134.7, "r²SCAN": 134.7, "PBEsol": 133.0, "LDA": 134.6}, {"member": "Y", "r²SCAN+rVV10": 109.7, "r²SCAN": 109.8, "PBEsol": 107.9, "LDA": 109.3}, {"member": "Gd", "r²SCAN+rVV10": 111.5, "r²SCAN": 111.5, "PBEsol": 109.7, "LDA": 111.2}, {"member": "La", "r²SCAN+rVV10": 113.9, "r²SCAN": 113.7, "PBEsol": 112.1, "LDA": 113.8}, {"member": "Lu", "r²SCAN+rVV10": 111.0, "r²SCAN": 111.2, "PBEsol": 109.4, "LDA": 110.7}, {"member": "In", "r²SCAN+rVV10": 121.4, "r²SCAN": 121.3, "PBEsol": 120.6, "LDA": 122.6}], "agreement": {"margin": 0.3, "all methods": {"on_each_member's_sign": {"agree": 7, "disagree": 0}, "on_each_pair's_order": {"agree": 18, "disagree": 0, "too_close_to_tell": 3}}, "r²SCAN against r²SCAN+rVV10": {"on_each_member's_sign": {"agree": 7, "disagree": 0}, "on_each_pair's_order": {"agree": 20, "disagree": 0, "too_close_to_tell": 1}, "mean_difference": 0.0714, "mean_absolute_difference_as_percent_of_the_mean_size": 0.1, "mean_absolute_difference_in_changes_between_members_as_percent_of_their_mean_size": 2.9}, "PBEsol against r²SCAN+rVV10": {"on_each_member's_sign": {"agree": 7, "disagree": 0}, "on_each_pair's_order": {"agree": 19, "disagree": 0, "too_close_to_tell": 2}, "mean_difference": -1.63, "mean_absolute_difference_as_percent_of_the_mean_size": 1.4, "mean_absolute_difference_in_changes_between_members_as_percent_of_their_mean_size": 3.9}, "LDA against r²SCAN+rVV10": {"on_each_member's_sign": {"agree": 7, "disagree": 0}, "on_each_pair's_order": {"agree": 19, "disagree": 0, "too_close_to_tell": 2}, "mean_difference": -0.129, "mean_absolute_difference_as_percent_of_the_mean_size": 0.4, "mean_absolute_difference_in_changes_between_members_as_percent_of_their_mean_size": 7.2}}}]}